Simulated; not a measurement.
{"formula": "Ti2NiIrCu2Al2", "space_group": "P-4m2", "property": "Bader charges", "method": {"name": "r²SCAN, with Bader's analysis of the density", "program": "our DFT code", "known_error": "In our tests on over 100 crystals, our DFT code's and VASP's mean charges of an element differed by 0.01 e in the median, and by about 0.3 e at most, in perchlorates, where our DFT code's match a calculation with all the electrons."}, "notes": ["Sites are numbered by element in the order of the structure's list, and are given only where an element's atoms differ by 0.05 e or more.", "A Bader charge is not an oxidation state: in a salt it's usually smaller, and in an alloy it also counts how the atoms share the space.", "Our own script averages the atoms' charges, and gives any maximum of the density on a bond between two like atoms of a non-metal or metalloid to those atoms.", "Electrons between the atoms, as in an electride, count as an atom's unless the density has a maximum there.", "The values leave out spin–orbit coupling."], "values": {"mean_charges_e": {"Ti": 1.43, "Ni": -1.7, "Ir": -2.79, "Cu": -0.81, "Al": 1.63}, "charges_of_unlike_sites_e": {"Cu1": -0.96, "Cu2": -0.67}, "mean_basin_volumes_Å3": {"Ti": 9.5, "Ni": 18.4, "Ir": 25.8, "Cu": 14.9, "Al": 7.2}}, "structure": {"cell": {"a": 4.228, "c": 6.009}, "sites": [["Ti", "2g", 0, 0.5, 0.2439], ["Ni", "1a", 0, 0, 0], ["Ir", "1c", 0.5, 0.5, 0.5], ["Cu", "1b", 0.5, 0.5, 0], ["Cu", "1d", 0, 0, 0.5], ["Al", "2g", 0, 0.5, 0.7566]], "relaxed_in": "r²SCAN", "starting_structure": "a calculated one from the Open Quantum Materials Database"}, "ground_state": {"method": "r²SCAN", "program": "our DFT code", "energy_above_hull_meV_per_atom": 17, "magnetic_order": "none"}, "run_times": {"this_property": ["Our DFT code, r²SCAN single point with Bader charges (8 atoms, 810 k-points): 41 s on 4 vCPUs (AMD EPYC)."]}}